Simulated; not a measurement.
{"formula": "BaScS2F", "space_group": "P4/mmm", "property": "Seebeck coefficient against doping and temperature", "of": {"carriers": "electrons"}, "method": {"name": "Boltzmann equation at a constant relaxation time, on HSE06's bands with spin–orbit coupling, as our own script fitted them to its levels and r²SCAN's", "program": "The DFT code and BoltzTraP2 26.3.1", "known_error": "In our only tests with gaps over 1 eV in r²SCAN, on three oxides and TiCoSb, whose gaps reach 2.2 eV, it fell short of all 14 measured coefficients, typically by a third."}, "notes": ["BoltzTraP2 interpolated the bands from 171 k-points that symmetry leaves distinct, and misses further points near the edges by about 1 meV.", "Each mass is that of one parabolic band with as many electrons and the same conductivity or Seebeck coefficient.", "The values without an axis are for grains of all orientations side by side.", "While one sign of carrier conducts, the coefficient depends on how the relaxation time changes with energy, and not on its length. The second set of values has scattering in proportion to the density of states, which in doped crystals missed measurements by more, nearly always falling short, and sometimes had the wrong sign.", "The highest power factor is sought among the dopings of 10¹⁷ to 10²¹ per cm³ that give the coefficient the carriers' own sign, and leave the Fermi level within 0.5 eV of the gap.", "Doping only moves the Fermi level in the static crystal's bands, which is crude at 10²¹ per cm³. Phonon drag and polarons are left out, and whether the crystal can be so doped or so heated isn't calculated.", "The remaining notes are on the crystal's structure and ground state.", "The gap in r²SCAN is typically 20 to 30% too narrow, by our tests."], "structure": {"cell": {"a": 5.106, "c": 4.153}, "sites": [["Ba", "1a", 0, 0, 0], ["Sc", "1d", 0.5, 0.5, 0.5], ["S", "2e", 0, 0.5, 0.5], ["F", "1c", 0.5, 0.5, 0]], "relaxed_in": "r²SCAN", "starting_structure": "a calculated one from the Alexandria database"}, "values": {"net_doping_per_cm3": [1e+18, 1e+19, 1e+20, 1e+21], "seebeck_coefficient_microvolt_per_K": {"300 K": [-420, -228, -78, -23], "600 K": [-513, -317, -142, -44], "900 K": [-571, -374, -190, -63]}, "seebeck_coefficient_with_scattering_by_density_of_states_microvolt_per_K": {"300 K": [-367, -181, -47, -14], "600 K": [-458, -263, -94, -22], "900 K": [-511, -314, -133, -32]}, "seebeck_coefficient_by_axis_microvolt_per_K": {"a": {"300 K": [-420, -228, -79, -23], "600 K": [-514, -318, -142, -45], "900 K": [-572, -375, -190, -64]}, "c": {"300 K": [-419, -227, -77, -4], "600 K": [-509, -313, -135, -14], "900 K": [-559, -362, -174, -31]}}, "conductivity_over_relaxation_time_1e18_per_ohm_m_s": {"300 K": [0.07, 0.7, 6.5, 49], "600 K": [0.066, 0.66, 6.2, 48], "900 K": [0.062, 0.62, 6.0, 47]}, "conductivity_over_relaxation_time_by_axis_1e18_per_ohm_m_s": {"a": {"300 K": [0.1, 0.99, 9.2, 71], "600 K": [0.094, 0.93, 8.9, 70], "900 K": [0.089, 0.88, 8.5, 69]}, "c": {"300 K": [0.011, 0.11, 1.0, 4.7], "600 K": [0.01, 0.1, 0.95, 4.6], "900 K": [0.0094, 0.093, 0.87, 4.5]}}, "fermi_level_above_the_conduction_band_bottom_eV": {"300 K": [-0.06, 0.01, 0.13, 0.5], "600 K": [-0.18, -0.05, 0.11, 0.49], "900 K": [-0.32, -0.14, 0.08, 0.48]}, "conductivity_mass_in_electron_masses": {"300 K": [0.4, 0.4, 0.44, 0.58], "600 K": [0.43, 0.43, 0.45, 0.58], "900 K": [0.45, 0.45, 0.47, 0.6]}, "seebeck_mass_in_electron_masses": {"300 K": [0.56, 0.57, 0.59, 0.75], "600 K": [0.58, 0.59, 0.61, 0.73], "900 K": [0.61, 0.61, 0.63, 0.72]}, "highest_power_factor_over_relaxation_time_1e10_W_per_m_K2_s": {"300 K": 4.4, "600 K": 13, "900 K": 24}, "doping_at_that_power_factor_per_cm3": {"300 K": 4e+19, "600 K": 1e+20, "900 K": 3e+20}, "seebeck_coefficient_at_that_power_factor_microvolt_per_K": {"300 K": -133, "600 K": -127, "900 K": -125}, "gap_of_these_bands_eV": 2.26}, "ground_state": {"method": "r²SCAN", "program": "dft", "energy_above_hull_meV_per_atom": 0, "magnetic_order": "none"}, "notes_on_the_results": {"notes": ["The bands are r²SCAN's, corrected by a fit to HSE06's own levels at 60 k-points. Near the edges the fit misses a point that is left out of it by about 2 meV, on average.", "The bands have a gap of 2.26 eV, against a gap of 1.63 eV in r²SCAN with spin–orbit coupling.", "Within 0.3 eV of their bottom, the conduction bands have minima at Γ (one valley)."]}, "run_times": {"this_property": ["r²SCAN+SOC single point with band energies, 2 runs (5 atoms, 96 k-points): 8 s (bands at 12 k-points) and 15 s (bands at 48 k-points) on 4 vCPUs.", "r²SCAN+SOC single point with band energies, 2 runs (5 atoms, 96 k-points): 9 s (bands at 96 k-points) and 9 s (bands at 71 k-points) on 16 vCPUs (AMD EPYC).", "Gaussian-process model of a hybrid's correction to the bands, 3 runs: 1 s each on 4 vCPUs (AMD EPYC), summing to 3 s.", "HSE06+SOC single point with band energies, 2 runs (5 atoms, 54 k-points, light settings): 24 s (bands at 20 k-points) and 27 s (bands at 28 k-points) on 16 vCPUs (AMD EPYC).", "BoltzTraP2, band interpolation and Boltzmann transport (5 atoms, 8 bands, 171 irreducible k-points): 5 s on 4 vCPUs (AMD EPYC).", "BoltzTraP2, band interpolation and search for valleys (5 atoms, 8 bands, 171 irreducible k-points): 2 s on 4 vCPUs (AMD EPYC).", "Together these used 21 vCPU-minutes."]}}